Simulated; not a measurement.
{"formula": "K3Zn(NO3)Cl4", "space_group": "Pnma", "property": "effective masses", "method": {"name": "r²SCAN without spin–orbit coupling or phonons, as the bare bands' conductivity masses, averaged over each edge's carriers at 300 K", "program": "The DFT code and BoltzTraP2 26.3.1"}, "notes": ["A carrier's mass is the harmonic mean over directions.", "The distance to the next band is the least at one k-point, among the states within 0.1 eV of the edge.", "Values are capped at 50 mₑ. A heavier mass is only rough, and the interpolation's noise can make it far too light.", "The remaining notes are on the crystal's structure and ground state.", "The gap in r²SCAN is typically 20 to 30% too narrow, by our tests."], "caution": "Some of these results are doubtful; see the notes after them.", "structure": {"cell": {"a": 9.248, "b": 9.672, "c": 12.004}, "sites": [["K", "4c", 0.0768, 0.25, 0.0393], ["K", "8d", 0.1252, 0.5057, 0.317], ["Zn", "4c", 0.178, 0.25, 0.5913], ["N", "4c", 0.342, 0.25, 0.2696], ["Cl", "4c", 0.124, 0.25, 0.7767], ["Cl", "4c", 0.4652, 0.25, 0.0022], ["Cl", "8d", 0.193, 0.5588, 0.0501], ["O", "4c", 0.2117, 0.25, 0.2401], ["O", "8d", 0.0947, 0.6376, 0.786]], "relaxed_in": "r²SCAN", "starting_structure": "a measured one from the Crystallography Open Database"}, "values": {"electron_mass_mₑ": 9.3, "electron_masses_by_direction_mₑ": {"along a": 4.0, "along c": 24, "along b": 35}, "electron_density_of_states_mass_mₑ": 8.6, "effective_density_of_conduction_states_at_300_K_per_cm3": 6.4e+20, "conduction_bottom_at": "Γ", "distance_to_the_next_conduction_band_eV": 0.0, "hole_mass_mₑ": 7.0, "hole_masses_by_direction_mₑ": {"along a": 2.4, "along b": "over 50", "along c": "over 50"}, "hole_density_of_states_mass_mₑ": 11, "effective_density_of_valence_states_at_300_K_per_cm3": 8.7e+20, "valence_top_at": "Γ", "distance_to_the_next_valence_band_eV": 0.0}, "ground_state": {"method": "r²SCAN", "program": "dft", "energy_above_hull_meV_per_atom": 0, "magnetic_order": "none"}, "notes_on_the_results": {"notes": ["Holes, whose edge lies at Γ: 2.39 mₑ along a, 89 along b and 2100 along c, with a harmonic mean of 6.98. Their density-of-states mass, with all bands and valleys, is 10.6 mₑ. At the edge's own wavevector, the next band lies 0.01 eV lower. Among the states within 0.1 eV of the edge, that vertical distance falls to zero."], "on_the_method": {"known_error": "We have no test on bands as narrow as its electrons' and holes', whose masses depend strongly on the functional, and whose real carriers often hop as small polarons."}}, "run_times": {"this_property": ["r²SCAN single point with band energies, 6 runs (48 atoms, 8 k-points): from 11 s (bands at 2 k-points) to 2.3 min (bands at 320 k-points) on 16 vCPUs (AMD EPYC), summing to 7.1 min.", "BoltzTraP2, band interpolation and Boltzmann transport (48 atoms, 8 bands, 157 irreducible k-points): 3 s on 4 vCPUs (AMD EPYC).", "Together these used 1.9 vCPU-hours."]}}